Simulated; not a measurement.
{"formula": "SrPd2Pt3", "space_group": "P6/mmm", "property": "plasma frequency and Fermi velocity", "method": {"name": "r²SCAN", "program": "The DFT code and BoltzTraP2 26.3.1", "known_error": "In our tests on 28 metals, its plasma frequencies missed the measured ones by 13% in the median and were mostly too high, most of all in the magnets Fe and FeSn, at 1.7 and 2.6 times the measured."}, "notes": ["BoltzTraP2 interpolated the bands from 363 irreducible k-points. The sums over the Fermi surface are at 300 K, without spin–orbit coupling. The plasma frequency is Drude's, unscreened. All electrons are taken to have one mean free path λ, which isn't calculated. Correlations that make electrons heavier are left out."], "values": {"plasma_frequency_eV": 4.77, "rms_fermi_velocity_1e5_m_per_s": 5.42, "resistivity_times_mean_free_path_1e-16_ohm_m2": 12.5, "lowest_plasma_frequency_eV": 4.56, "highest_plasma_frequency_eV": 5.17, "resistivity_times_mean_free_path_along_best_axis_1e-16_ohm_m2": 9.48, "resistivity_times_mean_free_path_along_worst_axis_1e-16_ohm_m2": 14.9}, "structure": {"cell": {"a": 5.405, "c": 4.391}, "sites": [["Sr", "1a", 0, 0, 0], ["Pd", "2c", "1/3", "2/3", 0], ["Pt", "3g", 0.5, 0, 0.5]], "relaxed_in": "r²SCAN", "starting_structure": "a calculated one from the Open Quantum Materials Database"}, "ground_state": {"method": "r²SCAN", "program": "dft", "energy_above_hull_meV_per_atom": 0, "magnetic_order": "none"}, "notes_on_the_results": {"notes": ["The plasma frequency is 4.56 eV in the ab plane and 5.17 along c, with a root mean square of 4.77. On their own k-mesh, these sums have 0.55 states per eV and atom at the Fermi level.", "The resistivity times λ is 14.9 × 10⁻¹⁶ Ω m² in the ab plane and 9.48 along c, with a harmonic mean of 12.5."]}, "run_times": {"this_property": ["r²SCAN single point with band energies, 2 runs (6 atoms, 576 k-points): 16 s (bands at 72 k-points) and 19 s (bands at 152 k-points) on 4 vCPUs (AMD EPYC).", "r²SCAN single point with band energies, 3 runs (6 atoms, 576 k-points): from 8 s (bands at 363 k-points) to 11 s (bands at 320 k-points) on 16 vCPUs, summing to 30 s.", "BoltzTraP2, band interpolation and Boltzmann transport, 3 runs (6 atoms, 5 bands): from 7 s (72 irreducible k-points) to 8 s (363 irreducible k-points) on 4 vCPUs (AMD EPYC), summing to 23 s.", "Together these used 12 vCPU-minutes."]}}